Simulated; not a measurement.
{"formula": "Ag2InGaTe4", "space_group": "I-42m", "property": "effective masses", "method": {"name": "r²SCAN+rVV10 without spin–orbit coupling or phonons, as the bare bands' conductivity masses, averaged over each edge's carriers at 300 K", "program": "The DFT code and BoltzTraP2 26.3.1"}, "notes": ["A carrier's mass is the harmonic mean over directions.", "The distance to the next band is the least at one k-point, among the states within 0.1 eV of the edge.", "A density-of-states mass gives the effective density of states at 300 K, and can lie under the conductivity mass where a band isn't parabolic.", "Spin–orbit coupling on its heavy atoms can change the masses markedly.", "Spin–orbit coupling splits a degenerate valence top, and can make the holes' density-of-states mass lighter.", "The remaining notes are on the crystal's structure and ground state.", "r²SCAN+rVV10 puts Cu's and Ag's filled d levels too high, so such a compound's gap is typically 0.6 to 1.1 eV too narrow, and can close.", "With spin–orbit coupling a gap in r²SCAN+rVV10 is usually too narrow, so it needn't be nearer the real one than the gap without."], "caution": "Some of these results are doubtful; see the notes after them.", "structure": {"cell": {"a": 6.248, "c": 13.008}, "sites": [["Ag", "4d", 0, 0.5, 0.25], ["In", "2a", 0, 0, 0], ["Ga", "2b", 0, 0, 0.5], ["Te", "8i", 0.2372, 0.2372, 0.3763]], "relaxed_in": "r²SCAN+rVV10", "starting_structure": "a calculated one from the Alexandria database"}, "values": {"electron_mass_mₑ": 0.059, "electron_masses_by_direction_mₑ": {"in the ab plane": 0.052, "along c": 0.082}, "electron_density_of_states_mass_mₑ": 0.05, "effective_density_of_conduction_states_at_300_K_per_cm3": 2.8e+17, "conduction_bottom_at": "Γ", "distance_to_the_next_conduction_band_eV": 1.61, "hole_mass_mₑ": 0.44, "hole_masses_by_direction_mₑ": {"in the ab plane": 0.42, "along c": 0.5}, "hole_density_of_states_mass_mₑ": 1.0, "effective_density_of_valence_states_at_300_K_per_cm3": 2.6e+19, "valence_top_at": "Γ", "distance_to_the_next_valence_band_eV": 0.0}, "ground_state": {"method": "r²SCAN+rVV10", "program": "dft", "energy_above_hull_meV_per_atom": 18, "magnetic_order": "none"}, "notes_on_the_results": {"notes": ["Two bands meet at the valence top.", "The gap of these bands, 0.20 eV, is well under HSE06's with spin–orbit coupling, 0.40, so a light band's mass is probably too light.", "The remaining notes are on the crystal's structure and ground state.", "Another structure of this formula, one from the Materials Project in space group I-4, lies 17 meV per atom below the crystal."], "on_the_method": {"known_error": "These bands' gap is far from HSE06's, which our tests don't cover, and a light band's mass can then be off by a factor of two or more."}}, "run_times": {"this_property": ["r²SCAN+rVV10 single point with band energies (8 atoms, 5×5×5 k-mesh, bands at 27 k-points): 58 s on 4 vCPUs (AMD EPYC).", "r²SCAN+rVV10 single point with band energies, 5 runs (8 atoms, 5×5×5 k-mesh): from 21 s (bands at 127 k-points) to 58 s (bands at 320 k-points) on 16 vCPUs, summing to 3.1 min.", "BoltzTraP2, band interpolation and Boltzmann transport (8 atoms, 4 bands, 615 irreducible k-points): 13 s on 4 vCPUs (AMD EPYC).", "Together these used 55 vCPU-minutes."]}}